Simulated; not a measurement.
{"formula": "LaAgAs2", "space_group": "Pbcm", "property": "surface energy and work function", "of": {"face": "(0 1 0)", "terminations": ["half a plane of La, with La at 0.12 Å and 2 As at 1.08 Å beneath it as cut", "half a plane of La, with 4 As at 2.45 Å beneath it as cut"]}, "method": {"name": "r²SCAN on a slab", "program": "dft", "known_error": "In our r²SCAN tests, work functions were 0.2 eV too low on average and up to 0.7 (37 faces of 16 crystals), and five elements' mean surface energies within 21% of measurement; compounds' are untested."}, "notes": ["The surface stress is rough: in our test on one face of a metal, it went from 0.8 to 1.9 N/m with the mesh and the thickness.", "The cut leaves half of one plane on each side, and a face that ends in a whole plane can have very different values.", "The cut breaks 23.4 La–As (3.11 to 3.35 Å) and 5.8 La–Ag (3.57 to 3.59 Å) bonds per nm², for the two new faces together.", "The slab's two sides differ, so its energy and stress are their means, and any pair of numbers is in the order of the terminations.", "The slab is bare and stoichiometric. A learned potential (PET-OMat) chose its cut and starting positions, from which r²SCAN relaxed it, with its middle held. A reconstruction may have been missed, and no other thickness was tried."], "structure": {"cell": {"a": 5.866, "b": 21.521, "c": 5.836}, "sites": [["La", "4d", 0.013, 0.114, 0.25], ["La", "4d", 0.4854, 0.8804, 0.25], ["Ag", "4c", 0.2634, 0.25, 0], ["Ag", "4c", 0.7672, 0.25, 0], ["As", "4d", 0.0148, 0.3362, 0.25], ["As", "4d", 0.4856, 0.6649, 0.25], ["As", "8e", 0.2871, 0.0015, 0.5353]], "relaxed_in": "r²SCAN", "starting_structure": "a calculated one from the Materials Project", "slab": {"atoms": 64, "thickness_A": 21.5, "surface_cell": {"a": 8.27, "b": 8.27, "gamma": 89.7}}}, "values": {"mean_surface_energy_J_per_m2": 1.18, "work_function_eV": [2.21, 2.43], "mean_tensile_surface_stress_averaged_over_directions_N_per_m": -0.8, "outer_atoms_move_out_from_slab_middle_A": [{"La": -0.39}, {"La": -0.81}]}, "ground_state": {"method": "r²SCAN", "program": "dft", "energy_above_hull_meV_per_atom": 0, "magnetic_order": "none"}, "notes_on_the_results": {"notes": ["Another cut of this face gives 1.27 J/m², as the mean of its two sides.", "Another cut of this face gives 1.22 J/m²."]}, "run_times": {"this_property": ["The learned potential PET-OMat, first guess at the structure, which DFT may not use (32 atoms): 7 s on 4 vCPUs (AMD EPYC).", "The learned potential PET-OMat, screening and relaxations of candidate slabs, 3 runs (at most 112 atoms): from 55 s (1 face) to 3.7 min (12 faces) on 16 vCPUs, summing to 6.2 min.", "r²SCAN relaxation in a fixed cell, 6 runs (cell with vacuum): from 1.9 min (64 atoms, 14 k-points, 5 steps) to 5.6 min (64 atoms, 25 k-points, 7 steps) on 16 vCPUs, summing to 17 min.", "r²SCAN single point, 10 runs: from 1.7 min (32 atoms, 360 k-points) to 5.6 min (64 atoms, 49 k-points, cell with vacuum) on 16 vCPUs, summing to 28 min.", "r²SCAN single point with band energies, 3 runs (64 atoms, 30 k-points, bands at 13 k-points, cell with vacuum): 2.0 to 5.6 min each on 16 vCPUs, summing to 12 min.", "Together these used 17 vCPU-hours.", "These runs were for 6 cuts of its faces together."]}}